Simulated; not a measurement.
{"formula": "Gd2O3", "space_group": "C2/m", "property": "refractive index and optical absorption", "method": {"name": "r²SCAN by independent particles, moved to HSE06's gap, without excitons, local fields, phonons or spin–orbit coupling", "program": "dft", "known_error": "We have no test on magnets, and in our tests on 54 other crystals with direct gaps over 1.2 eV, it missed the refractive index measured below the gap by 3% on average."}, "notes": ["In a magnet one shift for all transitions is crude, and those within an ion's own shell, which colour many such crystals, are missing. r²SCAN misplaces the f levels of Gd, so the transitions from or to them are unreliable.", "The remaining notes are on the crystal's structure and ground state.", "A real form can lie above another if it is made at high pressure or temperature. DFT can also misrank two forms, as r²SCAN puts rutile above anatase, and hcp Co above bcc.", "The gap in r²SCAN is typically 20 to 30% too narrow, by our tests.", "r²SCAN can choose the wrong magnetic order, or give one to a crystal that really has none."], "caution": "The crystal's structure or ground state is in some doubt; see the notes after the results.", "values": {"refractive_index_at_long_wavelengths": 2.02, "electronic_permittivity": 4.08, "refractive_index_at_589_nm": 2.05, "refractive_index_at_589_nm_by_polarisation": {"at 11° from a": 2.03, "at 21° from c": 2.06, "along b": 2.07}, "birefringence_at_long_wavelengths": 0.04, "birefringence_at_589_nm": 0.042, "abbe_number": 42, "onset_of_direct_absorption_at_1_per_μm_eV": 5.54, "onset_above_band_gap_eV": 0.25, "onset_of_direct_absorption_at_10_per_μm_eV": 6.05, "direct_absorption_at_589_nm_per_μm": 0, "efficiency_of_an_ideal_solar_cell_0.5_μm_thick_by_direct_absorption_percent": 0.0}, "measured": ["The measured optical gap is about 5.1 eV, at an unstated temperature, by electron energy-loss spectroscopy, on a thinned polycrystal, taken here to be of the form with space group C2/m (Liou et al., RSC Advances, 2022).", "A measured optical gap includes the effect of vibrations, which usually narrow it, by as much as 1 eV in the widest gaps. The exciton's binding lowers it too, and only some calculations include that. It can lie above a calculated one where the gap is indirect or forbidden, or where it is read from a Tauc plot, which depends on the kind of transition that is assumed.", "Measured on Gd2O3 (Ia-3): electronic permittivity 4.4 (square of refractive index).", "Measured on Gd2O3 (phase not stated): electronic permittivity 4.4 (from n squared).", "Measured: refractive index 2.04 (B-type, at 589 nm, only one index listed).", "Measured: refractive index 2.04 (B, at 589 nm)."], "structure": {"cell": {"a": 14.129, "b": 3.563, "c": 8.756, "beta": 100.1}, "sites": [["Gd", "4i", 0.1349, 0, 0.4883], ["Gd", "4i", 0.1905, 0, 0.1376], ["Gd", "4i", 0.4669, 0, 0.187], ["O", "2a", 0, 0, 0], ["O", "4i", 0.0281, 0, 0.6565], ["O", "4i", 0.2952, 0, 0.3756], ["O", "4i", 0.3249, 0, 0.029], ["O", "4i", 0.3719, 0, 0.7166]], "relaxed_in": "r²SCAN", "starting_structure": "a calculated one from the Materials Project"}, "ground_state": {"method": "r²SCAN", "program": "dft", "energy_above_hull_meV_per_atom": 21, "magnetic_order": "antiferromagnetic"}, "notes_on_the_results": {"notes": ["Every transition is moved up by 1.27 eV, which makes the least direct gap 5.29 eV, as in HSE06. That is also its band gap.", "The transition across r²SCAN's least direct gap is weak: its Kane energy 2|p|²/m is 0.08 eV, as a mean over polarisations. That is summed over the 2 transitions within about 0.03 eV of the lowest. The first transition at that point whose mean Kane energy is 1 eV or more lies 1.11 eV higher.", "The polarisations' onsets lie close together: their spread, from where one reaches 1 per μm to where all do, is 0.04 eV.", "Up to 12 eV, the mean ε₂, smoothed, has a peak of 5.8 at 10.1 eV.", "The onsets share the error of HSE06's gap. In our tests on crystals other than halides to which it gave 4 to 6 eV, HSE06 missed 14 measured band gaps by 0.4 eV on average, nearly always too narrow, and 28 edges of absorption by as much, either way.", "The remaining notes are on the crystal's structure and ground state.", "The crystal lies 21 meV per atom above another structure of this formula, a measured one (COD 4004084) in space group Ia-3."]}, "run_times": {"this_property": ["HSE06 single point with band energies (30 atoms, 18 k-points, bands at 3 k-points, spin-polarised): 7.0 min on 16 vCPUs (AMD EPYC).", "r²SCAN single point with independent-particle optics, 2 runs (30 atoms, 120 k-points, spin-polarised): 1.9 min (1 k-point for the optics, 197 empty bands) and 21 min (236 empty bands) on 16 vCPUs (AMD EPYC).", "Together these used 7.9 vCPU-hours."]}}